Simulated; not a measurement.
{"series": "Capture at the levels of S_O–Li_i in β-Ga₂O₃", "what_changes": "the charge", "about": "These values are gathered from the members' own records, and the series may have further members that aren't given here. A pair of members is compared in the methods that have both. The methods disagree on it if two put it in opposite orders, each by more than any stated margin, and it's otherwise too close to tell if one is within that margin. Signs are counted likewise. A percentage is null where the mean size is within the margin. Agreement between methods doesn't show that they're right.", "quantities": [{"quantity": "the level above the valence band, in eV", "methods_and_checks": ["DFT, in supercells of 120 to 224 sites, with the screened hybrid HSE06, r²SCAN with 1/ε∞ of exact exchange (DD-r²SCAN), the middle-range hybrid HISS and plain r²SCAN. Each has its own band edges and its own curves, along the line between the two charges' minima. A small v is a vacancy. HSE06's levels passed their lab check, missing 55 measured ones, mostly in Si, Ge and GaN, by 0.13 eV on average (10% of the gap), while HISS's and r²SCAN's failed it. HSE06's differences within a host missed by 0.14 eV, nearly their own mean size, its only three in oxides were about 0.4 eV too shallow, and no gate oxide or silicon nitride was checked."], "members": [{"member": "(+3/+2)", "note": "It lies on site 1 of O's 3 kinds (3 Ga at a mean 1.91 Å in the crystal). +2 is never the stable charge. Its own record has further notes.", "HSE06": 1.86, "DD-r²SCAN": 2.43, "HISS": 2.53, "r²SCAN": 0.69}, {"member": "(+2/+1)", "note": "It lies on site 1 of O's 3 kinds (3 Ga at a mean 1.91 Å in the crystal). +2 is never the stable charge. Its own record has further notes.", "HSE06": 0.78, "DD-r²SCAN": 1.46, "HISS": 1.34, "r²SCAN": 0.11}], "agreement": {"margin": 0.03, "all methods": {"on_each_member's_sign": {"disagree": 0}, "on_each_pair's_order": {"disagree": 0}}, "DD-r²SCAN against HSE06": {"on_each_member's_sign": {"disagree": 0}, "on_each_pair's_order": {"disagree": 0}, "mean_difference": 0.625, "mean_absolute_difference_as_percent_of_the_mean_size": 47.3, "mean_absolute_difference_in_changes_between_members_as_percent_of_their_mean_size": 10.2}, "HISS against HSE06": {"on_each_member's_sign": {"disagree": 0}, "on_each_pair's_order": {"disagree": 0}, "mean_difference": 0.615, "mean_absolute_difference_as_percent_of_the_mean_size": 46.6, "mean_absolute_difference_in_changes_between_members_as_percent_of_their_mean_size": 10.2}, "r²SCAN against HSE06": {"on_each_member's_sign": {"disagree": 0}, "on_each_pair's_order": {"disagree": 0}, "mean_difference": -0.92, "mean_absolute_difference_as_percent_of_the_mean_size": 69.7, "mean_absolute_difference_in_changes_between_members_as_percent_of_their_mean_size": 46.3}}}, {"quantity": "the mean of the two charges' relaxation energies, in eV", "methods_and_checks": ["DFT, in supercells of 120 to 224 sites, with the screened hybrid HSE06, r²SCAN with 1/ε∞ of exact exchange (DD-r²SCAN), the middle-range hybrid HISS and plain r²SCAN. Each has its own band edges and its own curves, along the line between the two charges' minima. A small v is a vacancy. These missed their lab check: 20 in HSE06, mostly in GaN, were too large by 0.17 eV on average (53% of their mean), as an offset and not a factor, though changes within a host were good to 28%."], "members": [{"member": "(+3/+2)", "note": "It lies on site 1 of O's 3 kinds (3 Ga at a mean 1.91 Å in the crystal). +2 is never the stable charge. Its own record has further notes. HSE06's, DD-r²SCAN's, HISS's and r²SCAN's rest on an extended curve. In r²SCAN the relaxation energy of S_O–Li_i(+3) is from a calculated point that the curves leave out, where the carrier has partly spread.", "HSE06": 2.67, "DD-r²SCAN": 2.98, "HISS": 3.2}, {"member": "(+2/+1)", "note": "It lies on site 1 of O's 3 kinds (3 Ga at a mean 1.91 Å in the crystal). +2 is never the stable charge. Its own record has further notes. r²SCAN's rests on an extended curve.", "HSE06": 0.95, "DD-r²SCAN": 1.06, "HISS": 1.11, "r²SCAN": 0.79}]}, {"quantity": "the classical barrier to capturing an electron, in eV, where the level is in the gap and the curves give one under 2.5", "methods_and_checks": ["DFT, in supercells of 120 to 224 sites, with the screened hybrid HSE06, r²SCAN with 1/ε∞ of exact exchange (DD-r²SCAN), the middle-range hybrid HISS and plain r²SCAN. Each has its own band edges and its own curves, along the line between the two charges' minima. A small v is a vacancy. These missed their lab check: half of 16 in HSE06 were 0.12 to 2.3 eV where the measured activation energy is under 0.09, so a high one doesn't show that the real capture is slow."], "members": [{"member": "(+3/+2)", "note": "It lies on site 1 of O's 3 kinds (3 Ga at a mean 1.91 Å in the crystal). +2 is never the stable charge. Its own record has further notes. HSE06's, DD-r²SCAN's, HISS's and r²SCAN's rest on an extended curve.", "HSE06": 0.01, "DD-r²SCAN": 0.01, "HISS": 0.0, "r²SCAN": 0.01}, {"member": "(+2/+1)", "note": "It lies on site 1 of O's 3 kinds (3 Ga at a mean 1.91 Å in the crystal). +2 is never the stable charge. Its own record has further notes."}]}, {"quantity": "the classical barrier to capturing a hole, in eV, where the level is in the gap and the curves give one under 2.5", "methods_and_checks": ["DFT, in supercells of 120 to 224 sites, with the screened hybrid HSE06, r²SCAN with 1/ε∞ of exact exchange (DD-r²SCAN), the middle-range hybrid HISS and plain r²SCAN. Each has its own band edges and its own curves, along the line between the two charges' minima. A small v is a vacancy. These missed their lab check: half of 16 in HSE06 were 0.12 to 2.3 eV where the measured activation energy is under 0.09, so a high one doesn't show that the real capture is slow."], "members": [{"member": "(+3/+2)", "note": "It lies on site 1 of O's 3 kinds (3 Ga at a mean 1.91 Å in the crystal). +2 is never the stable charge. Its own record has further notes."}, {"member": "(+2/+1)", "note": "It lies on site 1 of O's 3 kinds (3 Ga at a mean 1.91 Å in the crystal). +2 is never the stable charge. Its own record has further notes. r²SCAN's rests on an extended curve.", "HSE06": 0.0, "DD-r²SCAN": 0.07, "HISS": 0.02}]}]}